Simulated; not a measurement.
{"formula": "Y5Mg4Hf", "space_group": "P4/mmm", "property": "a calculation that gave no result", "of": {"calculation": "the spins' linear response", "settings": {"transition": "Curie", "functional": "r2SCAN"}}, "method": {"name": "the spins' linear response, for the crystal as relaxed in r²SCAN", "program": "dft"}, "caution": "The crystal's structure or ground state is in some doubt; see the notes after the results.", "structure": {"cell": {"a": 3.609, "c": 21.162}, "sites": [["Y", "1a", 0, 0, 0], ["Y", "2g", 0, 0, 0.1938], ["Y", "2g", 0, 0, 0.3987], ["Mg", "2h", 0.5, 0.5, 0.0971], ["Mg", "2h", 0.5, 0.5, 0.2939], ["Hf", "1d", 0.5, 0.5, 0.5]], "relaxed_in": "r²SCAN", "starting_structure": "a calculated one from the Alexandria database"}, "ground_state": {"method": "r²SCAN", "program": "dft", "energy_above_hull_meV_per_atom": 62, "magnetic_order": "ferromagnetic", "kind_of_order_is_decided_in_this_method": false}, "notes_on_the_results": {"notes": ["The calculation in r²SCAN gave no ordering temperature. The response couldn't be completed, as happens where a moment dies on the finer mesh or the state is unstable, so there are no values.", "The remaining notes are on the crystal's structure and ground state.", "The magnetic order is undecided, since the lowest states are too close to rank with confidence. DFT often gives a metal weak moments that the real one lacks, so this one's may not be real."]}, "run_times": {"this_calculation": ["r²SCAN single point (10 atoms, 64 k-points, spin-polarised, light settings): 10 s on 4 vCPUs (AMD EPYC).", "r²SCAN single point with exchange couplings, stopped by an error (10 atoms, 400 k-points, spin-polarised): 12 min on 16 vCPUs (Intel Xeon).", "Together these used 3.3 vCPU-hours."]}}